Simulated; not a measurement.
{"formula": "Li4UTi3S8", "space_group": "R-3m", "property": "electric field gradients and quadrupole couplings", "method": {"name": "r²SCAN", "program": "dft", "known_error": "In our tests on 74 crystals, none a known magnet or with a U, 83 quadrupole couplings lay typically 10% from the measured ones, but small ones can be far off, and in four salts with nearly degenerate d orbitals Fe's Mössbauer splittings were mostly 1.6 to 3 times too large."}, "notes": ["The gradients are for atoms at rest. Vzz is the tensor's principal value of largest size. A coupling is the size of eQVzz/h, for the isotope's tabulated quadrupole moment Q (Stone, IAEA, INDC(NDS)-0833, 2021). A site's number counts its element's sites in the structure's order.", "Spin–orbit coupling is left out, which can move the gradients at and beside U. In our tests it moved some heavy elements' by next to nothing, and Bi's in Bi₂Se₃ by over half.", "The gradients are those of the magnetic state, whose order, uneven filling of the orbitals or slight distortion can give a site a gradient or an asymmetry that the structure's symmetry forbids. Where it makes a site's atoms differ, the largest is given. An NQR line leaves out the hyperfine field of that order, which would split it.", "The remaining notes are on the crystal's structure and ground state.", "A partly filled 5f shell has several states in r²SCAN, and a calculation can end in one that is up to 0.1 eV per atom above the lowest, with another gap and another ranking of the magnetic orders.", "The ground state's moments on uranium are the spins alone, without the orbital moments that spin–orbit coupling brings. The real moments on uranium, and their order, may be quite different, or they may vanish.", "r²SCAN puts the filled 5f levels of uranium too high and the empty ones too low, so the real gap may be much wider than r²SCAN's.", "r²SCAN can choose the wrong magnetic order, or give one to a crystal that really has none."], "caution": "Some of these results are doubtful; see the notes after them.", "values": {"sites": {"Li1": {"Vzz_1e21_V_per_m2": -0.005, "asymmetry": 0.0, "isotope": "7Li", "quadrupole_coupling_size_MHz": 0.0048, "highest_NQR_line_MHz": 0.0024}, "Li2": {"Vzz_1e21_V_per_m2": 0.007, "asymmetry": 0.99, "isotope": "7Li", "quadrupole_coupling_size_MHz": 0.0067, "highest_NQR_line_MHz": 0.0039}, "U": {"Vzz_1e21_V_per_m2": null}, "Ti": {"Vzz_1e21_V_per_m2": 4.06, "asymmetry": 0.22, "Vzz_axis": "towards a neighbouring S", "isotope": "49Ti", "quadrupole_coupling_size_MHz": 24.2, "highest_NQR_line_MHz": 5.17}, "S1": {"Vzz_1e21_V_per_m2": -0.7, "asymmetry": 0.0, "isotope": "33S", "quadrupole_coupling_size_MHz": 1.18, "highest_NQR_line_MHz": 0.588}, "S2": {"Vzz_1e21_V_per_m2": -4.92, "asymmetry": 0.15, "isotope": "33S", "quadrupole_coupling_size_MHz": 8.26, "highest_NQR_line_MHz": 4.14}}}, "structure": {"cell": {"a": 7.261, "c": 18.402}, "sites": [["Li", "3a", 0, 0, 0], ["Li", "9e", 0.5, 0, 0], ["U", "3b", 0, 0, 0.5], ["Ti", "9d", 0.5, 0, 0.5], ["S", "6c", 0, 0, 0.2429], ["S", "18h", 0.1591, 0.8409, 0.0854]], "relaxed_in": "r²SCAN", "starting_structure": "a calculated one from the Alexandria database"}, "ground_state": {"method": "r²SCAN", "program": "dft", "energy_above_hull_meV_per_atom": 19, "magnetic_order": "antiferromagnetic", "kind_of_order_is_decided_in_this_method": false}, "notes_on_the_results": {"notes": ["In 10²¹ V/m², Vzz comes out as −16.5 (asymmetry 0.00) at U. That isn't given as a value, since the f shell may be partly filled, and this calculation can't be relied on for which of its orbitals are filled.", "At Ti, a coarser mesh of k-points changes the gradient by 9%.", "Where the asymmetry is near 1, Vzz's sign and axis say little.", "The remaining notes are on the crystal's structure and ground state.", "The magnetic order is undecided, since the lowest states are too close to rank with confidence."]}, "run_times": {"this_property": ["r²SCAN single point with electric field gradients, 2 runs (32 atoms, spin-polarised): 42 s (108 k-points) and 50 s (196 k-points) on 16 vCPUs (Intel Xeon)."]}}